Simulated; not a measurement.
{"formula": "TcBr3", "space_group": "P6_3/mcm", "property": "electric field gradients and quadrupole couplings", "method": {"name": "r²SCAN+rVV10", "program": "dft", "known_error": "In our tests on 74 crystals, none a known magnet or with a U, 83 quadrupole couplings lay typically 10% from the measured ones, but small ones can be far off, and in four salts with nearly degenerate d orbitals Fe's Mössbauer splittings were mostly 1.6 to 3 times too large."}, "notes": ["The gradients are for atoms at rest. Vzz is the tensor's principal value of largest size. A coupling is the size of eQVzz/h, for the isotope's tabulated quadrupole moment Q (Stone, IAEA, INDC(NDS)-0833, 2021).", "The remaining notes are on the crystal's structure and ground state.", "A real form can lie above another if it is made at high pressure or temperature. DFT can also misrank two forms, as r²SCAN puts rutile above anatase, and hcp Co above bcc.", "Without a U, the gap in r²SCAN+rVV10 of a compound with moments on an open d shell can be several times too narrow.", "r²SCAN+rVV10 can choose the wrong magnetic order, or give one to a crystal that really has none."], "caution": "The crystal's structure or ground state is in some doubt; see the notes after the results.", "structure": {"cell": {"a": 6.457, "c": 6.133}, "sites": [["Tc", "2b", 0, 0, 0], ["Br", "6g", 0.3132, 0, 0.25]], "relaxed_in": "r²SCAN+rVV10", "starting_structure": "a calculated one from the Materials Project"}, "values": {"sites": {"Tc": {"Vzz_1e21_V_per_m2": -10.2, "asymmetry": 0.08, "isotope": "99Tc", "quadrupole_coupling_size_MHz": 31.8, "highest_NQR_line_MHz": 5.29}, "Br": {"Vzz_1e21_V_per_m2": -29.1, "asymmetry": 0.2, "Vzz_axis": "at right angles to c", "isotope": "79Br", "quadrupole_coupling_size_MHz": 217, "highest_NQR_line_MHz": 109}}}, "ground_state": {"method": "r²SCAN+rVV10", "program": "dft", "energy_above_hull_meV_per_atom": 37, "magnetic_order": "antiferromagnetic"}, "notes_on_the_results": {"notes": ["By Löwdin's projections, Br's p orbital along the axis of Vzz holds 1.92 electrons, and the two across it 1.67 each on average. These counts move charge from anions to cations, so they compare only between sites with like neighbours, and to about 0.03 electron. In our tests such counts followed large changes of a gradient, but not always those of about 10%.", "The gradients are those of the magnetic state, whose order, uneven filling of the orbitals or slight distortion can give a site a gradient or an asymmetry that the structure's symmetry forbids. Where it makes a site's atoms differ, the largest is given. Vzz runs from −29.1 to −24.9 at Br. An NQR line leaves out the hyperfine field of that order, which would split it.", "The remaining notes are on the crystal's structure and ground state.", "Another structure of this formula, one built by analogy with a form of TcCl₃, in space group R-3m, lies 27 meV per atom below the crystal.", "In its magnetic order, a distortion strains the crystal by up to 0.5% and shifts atoms by up to 0.05 Å, which is averaged out in the structure that is given."]}, "run_times": {"this_property": ["r²SCAN+rVV10 single point with electric field gradients, 2 runs (16 atoms, spin-polarised): 87 s (256 k-points) and 2.3 min (500 k-points) on 16 vCPUs (AMD EPYC).", "r²SCAN+rVV10 single point (16 atoms, 256 k-points, spin-polarised): 2.0 min on 16 vCPUs (AMD EPYC).", "Together these used 92 vCPU-minutes."]}}